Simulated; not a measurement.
{"kind": "a ferroelectric domain wall's energy and its barrier to moving", "material": "Hf₀.₅Zr₀.₅O₂ (ordered, in planes that alternate along c)", "phase": "the polar orthorhombic phase (Pca2₁), with its long axis a, its polar and spacer layers of oxygen stacked along b, and its polar axis c. Its non-polar parent is taken as the cubic fluorite", "condition": "a bulk crystal strained across its polar axis, by −3% in both directions, with c relaxed, as in a film", "wall": "180° wall on (010), with the tetragonal pattern reversed and the polar layers in register, which is locally Pbca", "domains": "B is A under the operation (a,b,−c) about a cation's site of the cubic fluorite. The tetragonal pattern is the oxygen columns' alternating shift along a.", "route": "As the wall moves, the threefold oxygens pass through the cations' plane, into the next tetrahedron along c. A layer that is half switched shears towards the monoclinic phase, and isn't counted as a form of this wall.", "method": "Plane-wave PAW DFT at 0 K, with no applied field and no zero-point energy, in our DFT code, whose builds are named with the runs below. The main method is r²SCAN+rVV10, on whose forces the structures were relaxed. The periodic cell has 132 sites and two walls, and is 54 Å long. Its first two vectors are the single domain's, and its third was free, under that domain's own stress, so that the energies are enthalpies. The two domains were joined at a plane and relaxed, from 1 start. The learned potential PET-MAD then relaxed 15 shaken or shifted copies of one wall, and found no other low form that passed our tests, which bar a sheared one. The step is a climbing elastic band of 9 images, on which one wall moves by 4.89 Å to its next like place, everywhere at once. PET-MAD relaxed 4 starting paths, and DFT 2 of them, with steps that the potential proposed. The barrier counts from the wall's own form, and a band can pass a monoclinic layer that lies lower than its images show. For those starts and steps, a rough term for long-range electric fields was added to the potential. All that was done again in r²SCAN and PBEsol, each from its own relaxed crystal. The values in LDA and HSE06 are single points on the main method's structures, stretched to each one's own lattice, which tend to agree better than separate relaxations would. Our DFT code's energies are on a 4×4×1 k-mesh through Γ, where the relaxations had it shifted, at a cutoff of 540 eV (510 in HSE06). Its search for lower electronic states was on for each of those points, which were closed shells, without spin. A real wall moves far more easily, by small nuclei and with the help of heat.", "numerical_checks": "In a few early wurtzites and PbTiO₃, VASP's wall energies and barriers on the same structures lay within 3% of these. In 19 walls a search three times as wide changed no energy by over 0.1%, and lowered no barrier by over 3.4 mJ/m² (7%). In short cells of 17 wurtzites and PbTiO₃ the RPA's wall energies lay 3 to 14% over r²SCAN's, and its barriers within 9%. In AgI, CuI and CuBr its energies were 25 to 290% higher, and its barriers up to 41%. In nine fluorites its energies lay within 3%, but for the Pbca wall's, which were about 10 mJ/m² (35 to 71%) lower, and its barriers were up to 54% higher. In longer cells GaN's values moved by under 1%, and the energy and barrier of PbTiO₃'s 90° wall by 1.5 and 11%.", "series": ["The 180° wall on (010), with the tetragonal pattern reversed and the polar layers in register, which is locally Pbca, moving so that the threefold oxygens pass through the cations' plane, into the next tetrahedron along c, in bulk Hf₀.₅Zr₀.₅O₂ (ordered, in planes that alternate along c) that is strained across its polar axis, changing the biaxial strain"], "lab_check": "No measured wall energy, barrier or binding energy was found for HfO₂ or ZrO₂, so these values are unchecked. Of the first twelve 180° walls calculated in Hf₀.₅Zr₀.₅O₂, the main method's lowest is the one that is locally Pbca, which is the one that has been imaged (PMC8814215). That is a weak test, since earlier calculations agree. A preprint's line scans find more La at two of HfO₂'s walls than in the domains (arXiv:2603.15041), and our mark, set beforehand, was that La paired with a vacancy binds by over 0.05 eV at more than half of the walls. It does so at four of the six that were calculated, one of them by only 0.07 eV, and the other two give no binding, since the vacancy hops. That too is weak, as it tests only a sign, and our rule for telling a hop was settled after those runs.", "doubts": ["Some of these results are doubtful; see the notes after them."], "wall_energy_mJ_per_m2": {"r²SCAN+rVV10": -90.6, "r²SCAN": -81.8, "PBEsol": -79.2, "LDA": -84.5, "HSE06": -75.4}, "barrier_to_one_step_mJ_per_m2": {"r²SCAN+rVV10": 163.9, "r²SCAN": 167.8, "PBEsol": 166.6, "LDA": 184.2, "HSE06": 192.2}, "agreement": "The methods agree on the sign of the wall's energy, and span 17% of the largest value. The methods agree on the sign of the barrier, and span 15% of the largest value.", "frame": "The wall lies in the xy plane, with the domain A above it and B below, and a step moves it upwards, so that B grows. From the non-polar parent, A's cations are shifted against its anions towards +x, and B's towards −x, and at a 90° wall both towards +z as well. A row is a line of atoms along x.", "in_r²SCAN+rVV10": {"single_domain": {"lattice_Å": {"a": 5.093, "b": 4.888, "c": 5.169}, "tensile_stress_GPa": {"a": -16.6, "b": -15.1, "c": 0.0}, "change_of_polarisation_as_the_wall_passes_by_Berry_phases_µC_per_cm2": 130.0}, "expansion_across_the_wall_pm": -4, "offset_of_A's_cation_lattice_from_B's_along_x_and_y_pm": [-8, 0], "rows_across_the_wall": {"columns": "element, height above the wall (Å), shift along x (Å) from the middle of its four cations in the cubic parent", "rows": ["O -7.3 0.623", "O -7.3 0.625", "O -4.9 -0.002", "O -4.9 -0.003", "O -2.4 0.643", "O -2.4 0.655", "O 0.0 0.016", "O 0.0 -0.016", "O 2.4 -0.655", "O 2.4 -0.644", "O 4.9 0.003", "O 4.9 0.002", "O 7.3 -0.625", "O 7.3 -0.623"]}, "bonds_and_charges": {"about": "An ion's neighbours are the counter-ions within 1.27 times the mean of its three shortest bonds.", "in_a_domain": {"O": {"least_and_most_Bader_charge": [-1.36, -1.34]}, "Hf": {"ions_by_number_of_neighbours": {"7": 2}, "shortest_mean_longest_bond_Å": [2.002, 2.118, 2.189], "least_and_most_Bader_charge": [2.72, 2.72]}, "Zr": {"ions_by_number_of_neighbours": {"7": 2}, "shortest_mean_longest_bond_Å": [2.004, 2.134, 2.205], "least_and_most_Bader_charge": [2.68, 2.68]}}, "within_2.9_Å_of_the_wall": {"O": {"least_and_most_Bader_charge": [-1.36, -1.34]}, "Hf": {"ions_by_number_of_neighbours": {"7": 2}, "shortest_mean_longest_bond_Å": [2.002, 2.117, 2.187], "least_and_most_Bader_charge": [2.72, 2.72]}, "Zr": {"ions_by_number_of_neighbours": {"7": 2}, "shortest_mean_longest_bond_Å": [2.004, 2.132, 2.204], "least_and_most_Bader_charge": [2.68, 2.68]}}, "the_same_at_the_top_of_the_step": {"Hf": {"ions_by_number_of_neighbours": {"6": 1, "7": 2}, "shortest_mean_longest_bond_Å": [1.975, 2.105, 2.202], "least_and_most_Bader_charge": [2.7, 2.72]}, "Zr": {"ions_by_number_of_neighbours": {"6": 1, "7": 2}, "shortest_mean_longest_bond_Å": [1.976, 2.12, 2.228], "least_and_most_Bader_charge": [2.66, 2.68]}, "O": {"least_and_most_Bader_charge": [-1.36, -1.33]}}}, "step": {"wall's_area_in_the_cell_Å2": 26.3, "images'_energies_meV": [0, 11, 35, 160, 269, -8, 269, 151, 31, 9, 0], "share_of_the_step's_dipole_by_formal_charges": [0.0, 0.02, 0.04, 0.13, 0.27, 0.5, 0.74, 0.88, 0.97, 0.99, 1.0], "furthest_move": "O, by 1.19 Å", "order": "The cell's 2 moving rows go partly out of step.", "field_that_would_tilt_every_image_below_the_start_to_first_order_MV_per_cm": 12.0}}, "in_r²SCAN": {"lattice_Å": {"a": 5.108, "b": 4.899, "c": 5.181}, "tensile_stress_GPa": {"a": -16.1, "b": -15.0, "c": 0.0}, "change_of_polarisation_as_the_wall_passes_by_Berry_phases_µC_per_cm2": 131.4}, "in_PBEsol": {"lattice_Å": {"a": 5.085, "b": 4.883, "c": 5.165}, "tensile_stress_GPa": {"a": -15.9, "b": -14.5, "c": 0.0}, "change_of_polarisation_as_the_wall_passes_by_Berry_phases_µC_per_cm2": 130.2}, "band_edges": {"about": "On the k-mesh, with the potentials lined up in the middles of the domains.", "r²SCAN+rVV10": {"gap_of_a_single_domain_eV": 4.493, "gap_of_the_cell_with_walls_eV": 4.484, "shifts_of_its_valence_and_conduction_edges_eV": [-0.02, -0.03]}, "HSE06": {"gap_of_a_single_domain_eV": 5.618, "gap_of_the_cell_with_walls_eV": 5.613, "shifts_of_its_valence_and_conduction_edges_eV": [-0.02, -0.02]}}, "structure_in_r²SCAN+rVV10": {"about": "The atoms within 5.5 Å of the plane where the domains were joined, in Å.", "cell": [[5.169, 0.0, 0.0], [0.0, 5.093, 0.0], [0.0, 0.0, 53.685]], "atoms": ["O 1.324 1.309 -4.634", "O 3.926 1.230 -4.638", "O 1.324 3.859 -5.109", "O 3.925 3.774 -5.105", "Hf 0.045 2.718 -3.755", "Zr 2.629 -0.172 -3.747", "O -0.604 1.907 -2.038", "O 1.972 0.595 -2.011", "O -0.589 4.452 -2.826", "O 1.981 3.147 -2.848", "Hf 0.037 0.176 -1.109", "Zr 2.621 2.371 -1.115", "O 1.301 1.337 0.246", "O 3.903 1.207 0.247", "O 1.270 3.753 -0.250", "O 3.872 3.884 -0.250", "Hf -0.034 2.722 1.105", "Zr 2.552 -0.176 1.112", "O 0.593 1.906 2.822", "O 3.193 0.600 2.845", "O 0.607 4.454 2.034", "O 3.201 3.142 2.007", "Hf -0.041 0.171 3.752", "Zr 2.545 2.374 3.744", "O 1.249 1.227 5.101", "O 3.850 1.312 5.105", "O 1.248 3.777 4.634", "O 3.850 3.856 4.631"]}, "notes_on_the_results": {"doubts": ["In r²SCAN: The band passes a form that lies at least 43 meV below both its ends (13% of its height), which the values leave out.", "In PBEsol: The band passes a form that lies at least 35 meV below both its ends (11% of its height), which the values leave out."]}, "run_times": ["r²SCAN+rVV10 relaxation of the unit cell in our DFT code, with starts or steps proposed by the learned potential PET-MAD, and its Berry phases, 2 runs (12 atoms): 55 to 87 s each on 8 vCPUs (AMD EPYC).", "r²SCAN+rVV10 relaxations and elastic bands of a clean wall in our DFT code, with starts or steps proposed by the learned potential PET-MAD and a rough term for long-range fields (132 atoms): 7,311 s on 16 vCPUs (AMD EPYC).", "r²SCAN+rVV10 single points in our DFT code, with a search for lower electronic states (132 atoms): 1,181 s on 16 vCPUs (AMD EPYC).", "LDA relaxation of the unit cell in our DFT code, with starts or steps proposed by the learned potential PET-MAD, and its Berry phases, 2 runs (12 atoms): 55 to 130 s each on 8 vCPUs (AMD EPYC).", "LDA single points in our DFT code, with a search for lower electronic states (132 atoms): 233 s on 16 vCPUs (AMD EPYC).", "HSE06 relaxation of the unit cell in our DFT code, with starts or steps proposed by the learned potential PET-MAD, 2 runs (12 atoms): 60 to 137 s each on 8 vCPUs (AMD EPYC).", "HSE06 single points in our DFT code, with a search for lower electronic states (132 atoms): 127 s on one H200.", "r²SCAN relaxation of the unit cell in our DFT code, with starts or steps proposed by the learned potential PET-MAD, and its Berry phases, 2 runs (12 atoms): 61 to 90 s each on 8 vCPUs (AMD EPYC).", "r²SCAN relaxations and elastic bands of a clean wall in our DFT code, with starts or steps proposed by the learned potential PET-MAD and a rough term for long-range fields (132 atoms): 4,692 s on 16 vCPUs (AMD EPYC).", "r²SCAN single points in our DFT code, with a search for lower electronic states (132 atoms): 1,164 s on 16 vCPUs (AMD EPYC).", "PBEsol relaxation of the unit cell in our DFT code, with starts or steps proposed by the learned potential PET-MAD, and its Berry phases, 2 runs (12 atoms): 62 to 88 s each on 8 vCPUs (AMD EPYC).", "PBEsol relaxations and elastic bands of a clean wall in our DFT code, with starts or steps proposed by the learned potential PET-MAD and a rough term for long-range fields (132 atoms): 3,858 s on 16 vCPUs (AMD EPYC).", "PBEsol single points in our DFT code, with a search for lower electronic states (132 atoms): 352 s on 16 vCPUs (AMD EPYC)."]}